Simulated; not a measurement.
{"formula": "Sm2O2(CN2)", "space_group": "P-3m1", "property": "Seebeck coefficient against doping and temperature", "of": {"carriers": "electrons"}, "method": {"name": "Boltzmann equation at a constant relaxation time, on r²SCAN's bands with spin–orbit coupling", "program": "VASP 6.6.1 and BoltzTraP2 26.3.1", "known_error": "In our only tests with gaps over 1 eV in r²SCAN, on three oxides and TiCoSb, whose gaps reach 2.2 eV, it fell short of all 14 measured coefficients, typically by a third. Our checks add no k-points between the lines that a note describes, so a value can occasionally be off by several times what they show, above all where many bands cross near an edge, as in a supercell."}, "notes": ["The bands are VASP's, with its own PAW files, since our DFT code can't give spin–orbit coupling with the PAW files that we made to hold 4f in the core. So their gap without the coupling can differ from the ground state's.", "Each mass is that of one parabolic band with as many electrons and the same conductivity or Seebeck coefficient.", "The values without an axis are for grains of all orientations side by side.", "While one sign of carrier conducts, the coefficient depends on how the relaxation time changes with energy, and not on its length. The second set of values has scattering in proportion to the density of states, which in doped crystals missed measurements by more, nearly always falling short, and sometimes had the wrong sign.", "The highest power factor is sought among the dopings of 10¹⁷ to 10²¹ per cm³ that give the coefficient the carriers' own sign, and leave the Fermi level within 0.5 eV of the gap.", "Doping only moves the Fermi level in the static crystal's bands, which is crude at 10²¹ per cm³. Phonon drag and polarons are left out, and whether the crystal can be so doped or so heated isn't calculated.", "The remaining notes are on the crystal's structure and ground state.", "Sm is calculated as trivalent, with its 4f electrons held in the core, so their moment and levels are left out. Its PAW file is pslibrary's, regenerated with an added f projector that was set by agreement with VASP.", "Sm's empty 4f level may really lie below the conduction band, and narrow the gap.", "The gap in r²SCAN is usually too narrow, unless a real 4f level lies inside it."], "structure": {"cell": {"a": 3.828, "c": 8.269}, "sites": [["Sm", "2d", "1/3", "2/3", 0.3207], ["C", "1a", 0, 0, 0], ["O", "2d", "1/3", "2/3", 0.6031], ["N", "2c", 0, 0, 0.1485]], "relaxed_in": "r²SCAN", "starting_structure": "a calculated one from the Materials Project"}, "values": {"net_doping_per_cm3": [1e+18, 1e+19, 1e+20, 1e+21], "seebeck_coefficient_microvolt_per_K": {"300 K": [-536, -344, -191, -73], "600 K": [-679, -481, -291, -122], "900 K": [-735, -537, -341, -155]}, "seebeck_coefficient_with_scattering_by_density_of_states_microvolt_per_K": {"300 K": [-423, -228, -68, -49], "600 K": [-558, -362, -181, -79], "900 K": [-641, -444, -253, -104]}, "seebeck_coefficient_by_axis_microvolt_per_K": {"a": {"300 K": [-544, -353, -199, -76], "600 K": [-687, -490, -298, -126], "900 K": [-740, -542, -346, -157]}, "c": {"300 K": [-495, -302, -141, -23], "600 K": [-612, -415, -225, -67], "900 K": [-679, -481, -286, -123]}}, "conductivity_over_relaxation_time_1e18_per_ohm_m_s": {"300 K": [0.031, 0.3, 2.8, 23], "600 K": [0.025, 0.25, 2.4, 21], "900 K": [0.022, 0.22, 2.1, 19]}, "conductivity_over_relaxation_time_by_axis_1e18_per_ohm_m_s": {"a": {"300 K": [0.038, 0.38, 3.6, 32], "600 K": [0.034, 0.33, 3.3, 30], "900 K": [0.03, 0.3, 3.0, 27]}, "c": {"300 K": [0.016, 0.16, 1.2, 4.5], "600 K": [0.0083, 0.081, 0.73, 3.8], "900 K": [0.0053, 0.053, 0.5, 3.3]}}, "fermi_level_above_the_conduction_band_bottom_eV": {"300 K": [-0.08, -0.02, 0.05, 0.18], "600 K": [-0.25, -0.13, -0.01, 0.16], "900 K": [-0.45, -0.27, -0.09, 0.13]}, "conductivity_mass_in_electron_masses": {"300 K": [0.91, 0.92, 1.0, 1.2], "600 K": [1.1, 1.1, 1.2, 1.3], "900 K": [1.3, 1.3, 1.3, 1.5]}, "seebeck_mass_in_electron_masses": {"300 K": [1.4, 1.4, 1.9, 2.5], "600 K": [2.1, 2.1, 2.2, 2.3], "900 K": [2.2, 2.2, 2.2, 2.1]}, "highest_power_factor_over_relaxation_time_1e10_W_per_m_K2_s": {"300 K": 15, "600 K": 33, "900 K": 47}, "doping_at_that_power_factor_per_cm3": {"300 K": 4e+20, "600 K": 6e+20, "900 K": 8e+20}, "seebeck_coefficient_at_that_power_factor_microvolt_per_K": {"300 K": -114, "600 K": -154, "900 K": -170}, "gap_of_these_bands_eV": 4.19}, "ground_state": {"method": "r²SCAN", "program": "our DFT code", "energy_above_hull_meV_per_atom": 0, "magnetic_order_without_4f_moments": "none"}, "notes_on_the_results": {"notes": ["The bands have a gap of 4.19 eV, against a gap of 4.22 eV without spin–orbit coupling. The 4f electrons of Sm are held in the core. That leaves out their moments, which would scatter the carriers, and their levels, which may lie in the gap and trap them.", "Within 0.3 eV of their bottom, the conduction bands have minima at Γ (one valley) and at K (2 valleys, 0.07 eV higher). Valleys with a barrier of under 15 meV between them count as one. Where two bands cross, the interpolation can make the crossing look like a valley.", "The sums count the calculated bands' states within 1.2 eV of the band edges, with BoltzTraP2's limit on the Fermi function's argument (fd._FD_XMAX) set to 60. For the second set, our script finds the mean squared velocity at each energy in bins of 0.005 meV, on up to eight randomly shifted k-meshes.", "BoltzTraP2 interpolated the bands from 933 k-points that symmetry leaves distinct, and misses further points near the edges by about 1 meV. The crystal's lattice planes lie up to 8.3 Å apart, so each k-point near a band edge was put on a line of 16 across the zone, at right angles to those planes. As a check, the sums were repeated with lines of half as many, and with a Fourier series that is smoother from one line to the next, each time with other random shifts. That changes the given tables of Seebeck coefficients and conductivities by 1% or less, with a coefficient's size taken as at least 86 μV/K and at most 500."]}, "run_times": {"this_property": ["VASP, r²SCAN single point, 2 runs (7 atoms): 23 s (75 k-points, light settings) and 48 s (243 k-points) on 4 vCPUs (Intel Xeon).", "VASP, r²SCAN single point with band energies (7 atoms, 108 k-points, bands at 103 k-points): 2.1 min on 4 vCPUs (Intel Xeon).", "VASP, r²SCAN+SOC single point with band energies, 6 runs (7 atoms, 108 k-points): from 3.3 min (bands at 54 k-points) to 12 min (bands at 197 k-points) on 16 vCPUs, summing to 56 min.", "BoltzTraP2, band interpolation and Boltzmann transport, 3 runs (7 atoms, 5 bands): from 19 s (473 irreducible k-points) to 25 s (933 irreducible k-points) on 4 vCPUs (AMD EPYC), summing to 68 s.", "BoltzTraP2, band interpolation and search for valleys (7 atoms, 5 bands, 151 irreducible k-points): 2 s on 4 vCPUs (AMD EPYC).", "Together these used 15 vCPU-hours."]}}